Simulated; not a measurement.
{"material": "Pm-3m TiTc(110) on Cmcm TiSi₂(021)", "family": "joints between two conductors", "design": {"substrate": "TiSi2 Cmcm", "film": "TiTc", "fit": 1}, "method": "One abrupt interface between two stoichiometric slabs in vacuum, at 0 K, with the film strained to the substrate. Indices are on the axes of each space group's standard setting. Each crystal was relaxed beforehand in r²SCAN+rVV10 in VASP. The learned potential PET-MAD ranked its faces and endings, and with D3 chose the arrangement, and but for magnetic metals and some other magnets set the film's thinning and inner displacements and each slab's far face, which DFT holds as they are. r²SCAN+rVV10 in our DFT code (PAW, 480 eV, dipole correction) relaxed up to 6 Å on each side of the interface, and the same atoms of each slab alone, for up to three pairs of endings. The values are those of the pair with the highest work of separation less the cost of its two cuts, which is the potential's less what the bare slabs gain in DFT.", "check_against_measurements": {"summary": "The works were compared with published values for 30 pairs. The 6 pairs of solid elements, whose values rest on estimated surface energies, were 0.27 J/m² off (root mean square), but the 24 of a metal on a carbide, nitride or boride, mostly measured as liquid drops and then raised by 28% (the median by which the solid metals' calculated surface energies exceed their liquids' measured surface tensions), were 1.3 J/m² too high on average, and their differences hardly beat predicting none (1.15 against 1.26 J/m²). The work functions of 41 faces, nearly all of elements, were 0.31 eV off, and 0.11 eV too low on average. Works between other compounds, and the distance, are unchecked. About a fifth of the library was added after this comparison: most of its magnets, ordered alloys and semimetals, every crystal of over 24 atoms, and those with Pr, Nd or a noble gas.", "properties": {"work of separation": {"bar": "missed, with an error in a change of 1.18 J/m², against a bar of 0.45 and 1.44 for predicting no change", "least_change_taken_as_resolved": "1.45 J/m²"}, "contact potential": {"bar": "missed, with an error in a change of 0.41 eV, against a bar of 0.30 and 0.82 for predicting no change", "least_change_taken_as_resolved": "0.45 eV"}}}, "warnings": ["Nothing tests how far the two crystals would react in time, or whether this interface could be grown. Other faces, endings or oxygen contents can give very different values."], "substrate": {"formula": "TiSi2", "space_group": "Cmcm", "lattice_lengths_A": [3.522, 13.501, 3.563], "face": "(021)", "cells_in_the_ending": 1, "outer_planes_before_relaxing": "Si, Si at 0.4 Å, Ti₂ at 1.2 Å, Si at 1.9 Å", "on_the_relaxed_bare_face": "each element's outermost atom lies at a depth of 0.0 Å for Si and 1.0 Å for Ti", "bare_work_function_eV": 4.9}, "film": {"formula": "TiTc", "space_group": "Pm-3m", "lattice_lengths_A": [3.088, 3.088, 3.088], "face": "(110)", "cells_in_the_ending": 1, "outer_planes_before_relaxing": "TiTc, TiTc at 2.2 Å", "on_the_relaxed_bare_face": "each element's outermost atom lies at a depth of 0.0 Å for Tc and 0.1 Å for Ti", "note": "The lattice lengths are the unstrained crystal's, and the bare levels the strained film's.", "bare_work_function_eV": 4.63}, "fit": "6 cells of TiTc(110) on 3 of TiSi₂(021), with [001] along [31-2], in 80.7 Å² and 144 atoms; the film is strained by +0.9% and −1.2% in the plane and +0.4% along its normal", "values": {"work_of_separation_J_per_m2": 4.18, "shortest_distance_across_A": 2.25, "contact_potential_eV": -0.26}, "standard_errors": {}, "definitions": {"work_of_separation_J_per_m2": "The energy to part the interface into two relaxed slabs, with the film still strained.", "shortest_distance_across_A": "The shortest distance between an atom of the substrate and one of the film.", "contact_potential_eV": "The film's work function less the substrate's, on the bare faces that join."}, "search": ["the learned potential PET-MAD, with D3's dispersion, relaxed 32 placings, and has a work of separation of 4.65 J/m² for this one", "TiSi₂ ends, before relaxing and in one cell of its face, in Si, Si at 0.4 Å, Ti₂ at 1.2 Å, Si at 1.9 Å", "TiTc ends, before relaxing and in one cell of its face, in TiTc, TiTc at 2.2 Å"], "other_endings": [], "bonding": "shortest distance across 2.25 Å (Tc–Si, the film's atom first); contacts within 1.17 times their covalent radii and 0.7 Å of both atoms' shortest: Tc–Si 14.9 per nm² at 2.25–2.79 Å, Ti–Si 9.9 per nm² at 2.43–2.69 Å, Tc–Ti 5.0 per nm² at 2.77–3.31 Å, Ti–Ti 6.2 per nm² at 3.07–3.27 Å", "structure": {"cell_A": [[5.284, 7.633, 0.0], [-5.284, 7.633, 0.0], [0.0, 0.0, 38.4]], "symbols": "Si Si Ti Ti Si Si Si Si Ti Ti Si Si Si Si Ti Ti Si Si Si Si Ti Ti Si Si Si Si Ti Ti Si Si Si Si Ti Ti Si Si Si Si Ti Ti Si Si Si Si Ti Ti Si Si Si Si Ti Ti Si Si Si Si Ti Ti Si Si Si Si Ti Ti Si Si Si Si Ti Ti Si Si Ti Tc Ti Tc Ti Tc Ti Tc Ti Tc Ti Tc Ti Tc Ti Tc Ti Tc Ti Tc Ti Tc Ti Tc Ti Tc Ti Tc Ti Tc Ti Tc Ti Tc Ti Tc Ti Tc Ti Tc Ti Tc Ti Tc Ti Tc Ti Tc Ti Tc Ti Tc Ti Tc Ti Tc Ti Tc Ti Tc Ti Tc Ti Tc Ti Tc Ti Tc Ti Tc Ti Tc", "substrate_atoms": 72, "positions_from_the_learned_potential_A": [[1.76, 10.29, 7.09], [-3.52, 6.15, 7.45], [-0.0, 8.67, 8.14], [-0.0, 11.91, 8.37], [0.0, 14.5, 8.97], [1.76, 10.08, 9.4], [1.76, 12.31, 10.2], [0.0, 7.74, 10.6], [-0.0, 10.3, 11.27], [-0.0, 13.61, 11.53], [1.76, 8.54, 12.15], [1.76, 11.66, 12.52], [-3.52, 6.25, 13.36], [0.01, 9.37, 13.73], [0.02, 11.93, 14.34], [0.01, 15.23, 14.64], [1.78, 10.17, 15.33], [-3.51, 5.67, 15.66], [0.0, 7.84, 16.45], [0.01, 11.02, 16.85], [0.04, 13.63, 17.44], [1.74, 9.21, 17.77], [1.6, 11.81, 18.43], [-3.39, 7.49, 18.7], [-1.76, 10.29, 7.09], [3.52, 6.15, 7.45], [-3.52, 8.67, 8.14], [1.76, 4.28, 8.37], [1.76, 6.87, 8.97], [-1.76, 10.08, 9.4], [-1.76, 12.31, 10.2], [-3.52, 7.74, 10.6], [1.76, 2.67, 11.27], [1.76, 5.97, 11.53], [-1.76, 8.54, 12.15], [-1.76, 11.66, 12.52], [3.52, 6.25, 13.36], [-3.53, 9.37, 13.74], [1.76, 4.27, 14.38], [1.77, 7.59, 14.62], [-1.75, 10.16, 15.31], [3.57, 5.62, 15.62], [-3.51, 7.96, 16.46], [1.79, 3.31, 16.9], [1.73, 5.91, 17.23], [-1.63, 9.26, 17.81], [-1.76, 11.94, 18.41], [3.26, 7.15, 18.71], [-0.0, 2.65, 7.09], [-0.0, 6.15, 7.45], [3.52, 8.67, 8.14], [-1.76, 4.28, 8.37], [-1.76, 6.87, 8.97], [-0.0, 2.44, 9.4], [-0.0, 4.68, 10.2], [3.52, 7.74, 10.6], [-1.76, 2.67, 11.27], [-1.76, 5.97, 11.53], [-0.0, 0.9, 12.15], [-0.0, 4.03, 12.52], [0.0, 6.25, 13.36], [3.53, 9.36, 13.74], [-1.78, 4.28, 14.37], [-1.77, 7.6, 14.63], [-0.02, 2.52, 15.37], [-0.07, 5.58, 15.63], [3.52, 7.84, 16.49], [-1.78, 3.38, 16.97], [-1.78, 5.94, 17.47], [-0.09, 1.6, 17.94], [0.17, 4.26, 18.48], [0.06, 7.24, 18.7], [0.95, 4.4, 31.25], [-1.69, 4.4, 31.31], [-0.81, 5.68, 29.15], [0.07, 3.13, 29.17], [0.95, 4.4, 26.99], [-1.69, 4.41, 26.99], [-0.81, 5.69, 24.8], [0.08, 3.14, 24.84], [0.97, 4.41, 22.63], [-1.71, 4.42, 22.62], [-0.82, 5.65, 20.53], [0.06, 3.12, 20.56], [-0.81, 1.86, 31.25], [1.83, 9.49, 31.31], [2.71, 10.77, 29.15], [3.59, 8.22, 29.17], [-0.81, 1.86, 26.99], [1.83, 9.49, 26.99], [2.68, 10.79, 24.82], [3.58, 8.22, 24.84], [-0.83, 1.89, 22.8], [1.81, 9.55, 22.64], [2.82, 10.75, 20.44], [3.61, 8.32, 20.61], [-2.57, 6.95, 31.25], [0.07, 14.58, 31.31], [-4.33, 8.22, 29.15], [-3.45, 5.68, 29.17], [-2.57, 6.95, 26.99], [0.07, 14.58, 26.99], [-4.32, 8.21, 24.84], [-3.45, 5.67, 24.81], [-2.56, 6.94, 22.63], [0.06, 14.54, 22.67], [-4.49, 8.27, 20.71], [-3.45, 5.67, 20.29], [2.71, 6.95, 31.25], [0.07, 6.95, 31.31], [0.95, 8.22, 29.15], [1.83, 5.68, 29.17], [2.71, 6.95, 26.99], [0.07, 6.95, 26.99], [0.94, 8.22, 24.8], [1.84, 5.67, 24.79], [2.71, 6.92, 22.65], [0.09, 6.96, 22.59], [1.05, 8.33, 20.61], [1.82, 5.66, 20.15], [0.95, 12.04, 31.25], [-1.69, 12.04, 31.31], [-0.81, 13.31, 29.15], [0.07, 10.77, 29.17], [0.95, 12.04, 26.99], [-1.69, 12.04, 26.99], [-0.81, 13.29, 24.8], [0.06, 10.77, 24.79], [0.94, 12.02, 22.57], [-1.7, 12.01, 22.53], [-0.78, 13.25, 20.47], [0.05, 10.74, 20.21], [-0.81, 9.49, 31.25], [-3.45, 9.49, 31.31], [-2.57, 10.77, 29.15], [-1.69, 8.22, 29.17], [-0.81, 9.49, 26.99], [-3.45, 9.49, 26.99], [-2.56, 10.76, 24.79], [-1.68, 8.22, 24.81], [-0.82, 9.51, 22.58], [-3.42, 9.47, 22.65], [-2.64, 10.67, 20.44], [-1.7, 8.13, 20.32]], "relaxed_positions_A": [[1.76, 10.29, 7.09], [-3.52, 6.15, 7.45], [-0.0, 8.67, 8.14], [-0.0, 11.91, 8.37], [0.0, 14.5, 8.97], [1.76, 10.08, 9.4], [1.76, 12.31, 10.2], [0.0, 7.74, 10.6], [-0.0, 10.3, 11.27], [-0.0, 13.61, 11.53], [1.76, 8.54, 12.15], [1.76, 11.66, 12.52], [-3.52, 6.25, 13.36], [0.01, 9.38, 13.75], [0.01, 11.95, 14.37], [0.01, 15.25, 14.67], [1.78, 10.18, 15.36], [-3.52, 5.69, 15.66], [-0.0, 7.87, 16.5], [0.01, 11.05, 16.92], [0.06, 13.63, 17.49], [1.75, 9.2, 17.82], [1.65, 11.81, 18.49], [-3.4, 7.46, 18.75], [-1.76, 10.29, 7.09], [3.52, 6.15, 7.45], [-3.52, 8.67, 8.14], [1.76, 4.28, 8.37], [1.76, 6.87, 8.97], [-1.76, 10.08, 9.4], [-1.76, 12.31, 10.2], [-3.52, 7.74, 10.6], [1.76, 2.67, 11.27], [1.76, 5.97, 11.53], [-1.76, 8.54, 12.15], [-1.76, 11.66, 12.52], [3.52, 6.25, 13.36], [-3.53, 9.38, 13.76], [1.77, 4.3, 14.39], [1.76, 7.6, 14.65], [-1.75, 10.18, 15.33], [3.56, 5.67, 15.64], [-3.5, 7.95, 16.51], [1.78, 3.38, 16.97], [1.73, 5.95, 17.32], [-1.66, 9.28, 17.86], [-1.75, 11.96, 18.51], [3.36, 7.18, 18.74], [-0.0, 2.65, 7.09], [-0.0, 6.15, 7.45], [3.52, 8.67, 8.14], [-1.76, 4.28, 8.37], [-1.76, 6.87, 8.97], [-0.0, 2.44, 9.4], [-0.0, 4.68, 10.2], [3.52, 7.74, 10.6], [-1.76, 2.67, 11.27], [-1.76, 5.97, 11.53], [0.0, 0.9, 12.15], [0.0, 4.03, 12.52], [0.0, 6.25, 13.36], [3.53, 9.38, 13.76], [-1.78, 4.3, 14.38], [-1.76, 7.61, 14.65], [-0.01, 2.55, 15.38], [-0.05, 5.64, 15.63], [3.53, 7.88, 16.52], [-1.77, 3.39, 17.03], [-1.79, 5.96, 17.48], [-0.05, 1.61, 17.94], [0.11, 4.27, 18.52], [0.03, 7.27, 18.76], [0.93, 4.42, 31.33], [-1.71, 4.42, 31.38], [-0.83, 5.7, 29.23], [0.05, 3.15, 29.25], [0.93, 4.42, 27.07], [-1.71, 4.43, 27.07], [-0.83, 5.72, 24.9], [0.05, 3.16, 24.91], [0.94, 4.45, 22.72], [-1.71, 4.44, 22.7], [-0.86, 5.67, 20.61], [0.03, 3.14, 20.59], [-0.83, 1.88, 31.33], [1.81, 9.51, 31.38], [2.69, 10.79, 29.23], [3.57, 8.24, 29.25], [-0.84, 1.88, 27.07], [1.81, 9.51, 27.07], [2.67, 10.8, 24.92], [3.56, 8.24, 24.92], [-0.84, 1.91, 22.87], [1.81, 9.54, 22.71], [2.79, 10.76, 20.57], [3.61, 8.35, 20.65], [-2.6, 6.97, 31.33], [0.05, 14.6, 31.38], [-4.36, 8.25, 29.23], [-3.48, 5.7, 29.25], [-2.6, 6.97, 27.07], [0.05, 14.6, 27.07], [-4.34, 8.23, 24.93], [-3.48, 5.7, 24.89], [-2.6, 6.96, 22.72], [0.03, 14.57, 22.72], [-4.49, 8.31, 20.75], [-3.47, 5.67, 20.37], [2.69, 6.97, 31.33], [0.05, 6.97, 31.38], [0.93, 8.25, 29.23], [1.81, 5.7, 29.25], [2.69, 6.97, 27.07], [0.05, 6.97, 27.07], [0.92, 8.24, 24.9], [1.81, 5.7, 24.88], [2.69, 6.95, 22.75], [0.06, 6.97, 22.66], [1.02, 8.36, 20.69], [1.79, 5.68, 20.2], [0.93, 12.06, 31.33], [-1.71, 12.06, 31.38], [-0.83, 13.33, 29.23], [0.05, 10.79, 29.25], [0.93, 12.06, 27.07], [-1.71, 12.06, 27.07], [-0.83, 13.31, 24.9], [0.04, 10.79, 24.87], [0.93, 12.04, 22.68], [-1.73, 12.04, 22.61], [-0.8, 13.29, 20.59], [0.04, 10.77, 20.28], [-0.83, 9.51, 31.33], [-3.47, 9.51, 31.38], [-2.59, 10.79, 29.23], [-1.71, 8.24, 29.25], [-0.84, 9.51, 27.07], [-3.47, 9.51, 27.07], [-2.58, 10.79, 24.89], [-1.71, 8.24, 24.88], [-0.83, 9.52, 22.68], [-3.47, 9.52, 22.72], [-2.66, 10.69, 20.56], [-1.74, 8.18, 20.4]], "largest_force_eV_per_A": 0.059}, "run_times": ["structure search with the learned potential PET-MAD and D3 (144 atoms): 177 s on 16 vCPUs (AMD EPYC).", "r²SCAN+rVV10 relaxation of a slab in our DFT code, 3 runs (72 to 144 atoms): 64 to 246 s each on 16 vCPUs (Intel Xeon).", "r²SCAN+rVV10 single point of a slab in our DFT code, 3 runs (72 to 144 atoms): 54 to 255 s each on 16 vCPUs (Intel Xeon)."]}